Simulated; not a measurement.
{"formula": "Zr4NbC5", "space_group": "I4/mmm", "property": "orbital make-up of the electronic states", "method": {"name": "r²SCAN, with Löwdin's projections of the states", "program": "our DFT code", "known_error": "In our tests on 61 crystals, our DFT code and VASP agreed within 0.05 eV on a centre and 1 point on a share nine times in ten, but another choice of orbitals often changes a share by 10 to 60% of itself, and typically moves a centre by 0.1 eV, or by 0.3 for an early metal's d and 0.7 for a metal's p."}, "notes": ["Our DFT code projects the states on free atoms' orbitals, made orthogonal by Löwdin's method, and our own script averages over energy, so counts and shares are approximate.", "A shell's centre is the mean energy of the middle 80% of its filled states, over all its element's atoms, and its marks are the means around their 10% and 90% points. Its count includes its share of the bonds, so a formally empty shell has one too.", "Energies are from the Fermi level, and states are counted down to −17 eV. A shell may have gaps between its marks, so its centre is a mean and needn't be a level. Weight in a distant band can pull a mark far out, and the centre too.", "Densities of states are of both spins, and are converged to about 5%, except beside narrow peaks and in dips. Those at the Fermi level are averaged over about 0.1 eV, so beside a steep edge they take in its tail.", "The rest of the states lies in shells that aren't named, such as most elements' outer s, or in no orbital, as between the atoms. Most metals' empty p shells aren't projected on, so their neighbours' counts and shares take in part of that weight."], "values": {"filled_shells": {"Zr 4d": {"electrons_per_atom": 2.8, "centre_eV": null, "lower_mark_eV": null, "upper_mark_eV": -1.7}, "Nb 4d": {"electrons_per_atom": 3.8, "centre_eV": null, "lower_mark_eV": null, "upper_mark_eV": -1.8}, "C 2p": {"electrons_per_atom": 3.3, "centre_eV": -3.14, "lower_mark_eV": -4.8, "upper_mark_eV": -1.4}}, "states_at_the_fermi_level_per_eV_per_atom": 0.21, "mean_states_per_eV_per_atom_in_ranges_from_the_fermi_level": {"−1.5 to 0 eV": 0.18, "−0.3 to 0 eV": 0.18, "0 to 0.3 eV": 0.23, "0 to 1.5 eV": 0.3}, "shares_at_the_fermi_level_percent": {"C 2p": 44, "Zr 4d": 34, "Nb 4d": 19, "the rest": 4}, "states_at_the_fermi_level_per_eV_per_atom_of_its_element": {"Zr 4d": 0.18, "Nb 4d": 0.4, "C 2p": 0.19}}, "structure": {"cell": {"a": 3.3, "c": 23.276}, "sites": [["Zr", "4e", 0, 0, 0.1995], ["Zr", "4e", 0, 0, 0.4015], ["Nb", "2a", 0, 0, 0], ["C", "2b", 0, 0, 0.5], ["C", "4e", 0, 0, 0.0963], ["C", "4e", 0, 0, 0.3007]], "relaxed_in": "r²SCAN", "starting_structure": "a calculated one, made by putting other elements into a structure from the Materials Project or the Crystallography Open Database and relaxing it with the learned potential PET-OMat"}, "ground_state": {"method": "r²SCAN", "program": "our DFT code", "energy_above_hull_meV_per_atom": 17, "magnetic_order": "none"}, "notes_on_the_results": {"notes": ["Part of Zr 4d lies far down, among the s bands, which pull its lower mark down to −9.7 eV, and can pull its centre too, which comes out at −3.67 eV, so neither is given as a value.", "Part of Nb 4d lies far down, among the s bands, which pull its lower mark down to −9.3 eV, and can pull its centre too, which comes out at −4.08 eV, so neither is given as a value.", "Within 1.5 eV of the Fermi level the density of states, per eV and atom and averaged over about 0.1 eV, is highest (0.40) at the upper end of that range. Within 1.5 eV of the Fermi level it is lowest (0.13) at −0.80 eV."]}, "run_times": {"this_property": ["Our DFT code, r²SCAN single point with density of states (10 atoms, 11×11×11 k-mesh, 20×20×20 k-mesh for the density of states): 23 s on 16 vCPUs (AMD EPYC)."]}}